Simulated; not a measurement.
{"formula": "Li3NiOF3", "space_group": "P4/mmm", "property": "orbital make-up of the electronic states", "method": {"name": "r²SCAN+U (U = 2.4 eV on Ni), with Löwdin's projections of the states", "program": "our DFT code", "known_error": "In our tests on eleven compounds of Cr to Ni, VASP's U, which acts on other orbitals than our DFT code's, gave the d states 1 to 9 points more of the valence edge, in one made the lowest empty state another band's, and moved the d states' centre up by up to 0.4 eV and the anion's p down by up to 0.6 in the five where those were compared, while another choice of orbitals often changes a share by 10 to 60% of itself."}, "notes": ["Our DFT code projects the states on free atoms' orbitals, made orthogonal by Löwdin's method, and our own script averages over energy, so counts and shares are approximate.", "A shell's centre is the mean energy of the middle 80% of its filled states, over all its element's atoms, and its marks are the means around their 10% and 90% points. Its count includes its share of the bonds, so a formally empty shell has one too.", "What a shell has below the lowest energy that is counted, as in the 2s bands of N, O and F, is left out, so its count can be short.", "Energies are from the valence-band top, and states are counted down to −12 eV. A shell may have gaps between its marks, so its centre is a mean and needn't be a level. Weight in a distant band can pull a mark far out, and the centre too.", "The U lowers the filled states of the shell that it acts on and raises the empty ones, so these figures depend on its size.", "The shares of the highest filled and the lowest empty state are means over any states that are degenerate with them. Those within 0.3 eV can differ, since a flatter band nearby can outweigh that state.", "The rest of the states lies in shells that aren't named, such as most elements' outer s, or in no orbital, as between the atoms. Most metals' empty p shells aren't projected on, so their neighbours' counts and shares take in part of that weight.", "The remaining notes are on the crystal's structure and ground state.", "In our tests on five chlorides and bromides, the gap in r²SCAN with a U was up to 1.5 eV too narrow. We have tested no fluoride, whose gap may be several eV too narrow.", "r²SCAN+U can choose the wrong magnetic order, or give one to a crystal that really has none."], "caution": "The crystal's structure or ground state is in some doubt; see the notes after the results.", "values": {"filled_shells": {"Ni 3d": {"electrons_per_atom": 8.2, "centre_eV": -2.95, "lower_mark_eV": -5.7, "upper_mark_eV": -1.0}, "O 2p": {"electrons_per_atom": 5.3, "centre_eV": -2.81, "lower_mark_eV": -5.9, "upper_mark_eV": -0.7}, "F 2p": {"electrons_per_atom": 5.8, "centre_eV": -5.1, "lower_mark_eV": -6.3, "upper_mark_eV": -3.9}}, "shares_within_0.3_eV_of_the_valence_band_top_percent": {"O 2p": 71, "Ni 3d": 27, "the rest": 2}, "shares_within_0.3_eV_of_the_conduction_band_bottom_percent": {"Ni 3d": 87, "F 2p": 5, "O 2p": 2, "the rest": 6}, "shares_of_the_highest_filled_state_percent": {"O 2p": 74, "Ni 3d": 24, "the rest": 2}, "shares_of_the_lowest_empty_state_percent": {"Ni 3d": 88, "F 2p": 5, "O 2p": 1, "the rest": 6}}, "structure": {"cell": {"a": 2.872, "c": 8.172}, "sites": [["Li", "1a", 0, 0, 0], ["Li", "2h", 0.5, 0.5, 0.2479], ["Ni", "1b", 0, 0, 0.5], ["O", "1d", 0.5, 0.5, 0.5], ["F", "1c", 0.5, 0.5, 0], ["F", "2g", 0, 0, 0.2397]], "relaxed_in": "r²SCAN+U (U = 2.4 eV on Ni)", "starting_structure": "a calculated one from the Materials Project"}, "ground_state": {"method": "r²SCAN+U", "program": "our DFT code", "energy_above_hull_meV_per_atom": 55, "magnetic_order": "antiferromagnetic"}, "notes_on_the_results": {"notes": ["The remaining notes are on the crystal's structure and ground state.", "Learned potentials relaxed some other structures of this formula and put them higher, and DFT didn't calculate them, so one may still be lower."]}, "run_times": {"this_property": ["Our DFT code, r²SCAN+U single point with density of states (16 atoms, 225 k-points, 1,900-point k-mesh for the density of states, spin-polarised): 94 s on 16 vCPUs (Intel Xeon)."]}}